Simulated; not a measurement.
{"formula": "Sr2IrZn3Sn4", "space_group": "P-4m2", "property": "orbital make-up of the electronic states", "method": {"name": "r²SCAN, with Löwdin's projections of the states", "program": "our DFT code", "known_error": "In our tests on 61 crystals, our DFT code and VASP agreed within 0.05 eV on a centre and 1 point on a share nine times in ten, but another choice of orbitals often changes a share by 10 to 60% of itself, and typically moves a centre by 0.1 eV, or by 0.3 for an early metal's d and 0.7 for a metal's p."}, "notes": ["Our DFT code projects the states on free atoms' orbitals, made orthogonal by Löwdin's method, and our own script averages over energy, so counts and shares are approximate.", "A shell's centre is the mean energy of the middle 80% of its filled states, over all its element's atoms, and its marks are the means around their 10% and 90% points. Its count includes its share of the bonds, so a formally empty shell has one too.", "In our tests against measurement (in arXiv:1505.05245 and arXiv:2007.11150), r²SCAN put the d states of Zn and Cd 1.6 to 3.2 eV too high.", "Energies are from the Fermi level, and states are counted down to −12 eV, or −17 for Zn 3d, Sn 5s and Sn 5p. A shell may have gaps between its marks, so its centre is a mean and needn't be a level. Weight in a distant band can pull a mark far out, and the centre too.", "Densities of states are of both spins, and are converged to about 5%, except beside narrow peaks and in dips. Those at the Fermi level are averaged over about 0.1 eV, so beside a steep edge they take in its tail.", "The rest of the states lies in shells that aren't named, such as most elements' outer s, or in no orbital, as between the atoms. Most metals' empty p shells aren't projected on, so their neighbours' counts and shares take in part of that weight.", "The empty d shell of Sr is projected on for the shares, and not for the counts.", "The d shell of Sr is wide enough to take in part of the neighbours' states, so its weight at the Fermi level can be too high.", "These states are calculated without spin–orbit coupling, which would split Ir 5d and Sn 5p."], "values": {"filled_shells": {"Ir 5d": {"electrons_per_atom": 8.4, "centre_eV": -2.19, "lower_mark_eV": -3.8, "upper_mark_eV": -0.6}, "Zn 3d": {"electrons_per_atom": 10.0, "centre_eV": -7.82, "lower_mark_eV": -8.1, "upper_mark_eV": -7.5}, "Sn 5s": {"electrons_per_atom": 1.6, "centre_eV": -7.64, "lower_mark_eV": -9.9, "upper_mark_eV": -2.8}, "Sn 5p": {"electrons_per_atom": 3.4, "centre_eV": -3.0, "lower_mark_eV": -6.6, "upper_mark_eV": -0.7}}, "states_at_the_fermi_level_per_eV_per_atom": 0.43, "mean_states_per_eV_per_atom_in_ranges_from_the_fermi_level": {"−1.5 to 0 eV": 0.47, "−0.3 to 0 eV": 0.44, "0 to 0.3 eV": 0.39, "0 to 1.5 eV": 0.31}, "shares_at_the_fermi_level_percent": {"Sn 5p": 38, "Ir 5d": 23, "Sr 4d": 19, "Sn 5s": 6, "Zn 3d": 1, "the rest": 14}, "states_at_the_fermi_level_per_eV_per_atom_of_its_element": {"Sr 4d": 0.4, "Ir 5d": 0.96, "Zn 3d": 0.011, "Sn 5s": 0.064, "Sn 5p": 0.4}}, "structure": {"cell": {"a": 4.616, "c": 11.133}, "sites": [["Sr", "2g", 0, 0.5, 0.2374], ["Ir", "1a", 0, 0, 0], ["Zn", "1b", 0.5, 0.5, 0], ["Zn", "2g", 0, 0.5, 0.6395], ["Sn", "1c", 0.5, 0.5, 0.5], ["Sn", "1d", 0, 0, 0.5], ["Sn", "2g", 0, 0.5, 0.8773]], "relaxed_in": "r²SCAN", "starting_structure": "a calculated one from the Alexandria database"}, "ground_state": {"method": "r²SCAN", "program": "our DFT code", "energy_above_hull_meV_per_atom": 110, "magnetic_order": "none"}, "notes_on_the_results": {"notes": ["Within 1.5 eV of the Fermi level the density of states, per eV and atom and averaged over about 0.1 eV, is highest (0.56) at the lower end of that range. Within 1.5 eV of the Fermi level it is lowest (0.22) at +0.85 eV."]}, "run_times": {"this_property": ["Our DFT code, r²SCAN single point with density of states, 2 runs (10 atoms, 256 k-points, 1,176-point k-mesh for the density of states): 29 to 30 s each on 16 vCPUs (AMD EPYC).", "Of these, the runs added for the analysis of the shells (methods run: r²SCAN) used 8.0 vCPU-minutes.", "Of these, the runs added for the analysis of the Fermi level (methods run: r²SCAN) used 7.7 vCPU-minutes.", "A calculation may also rest on runs that weren't added for it."]}}